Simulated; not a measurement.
{"formula": "AgPdO2", "space_group": "I4_122", "property": "orbital make-up of the electronic states", "method": {"name": "r²SCAN, with Löwdin's projections of the states", "program": "our DFT code", "known_error": "In our tests on 61 crystals, our DFT code and VASP agreed within 0.05 eV on a centre and 1 point on a share nine times in ten, but another choice of orbitals often changes a share by 10 to 60% of itself, and typically moves a centre by 0.1 eV, or by 0.3 for an early metal's d and 0.7 for a metal's p."}, "notes": ["Our DFT code projects the states on free atoms' orbitals, made orthogonal by Löwdin's method, and our own script averages over energy, so counts and shares are approximate.", "A shell's centre is the mean energy of the middle 80% of its filled states, over all its element's atoms, and its marks are the means around their 10% and 90% points. Its count includes its share of the bonds, so a formally empty shell has one too.", "What a shell has below the lowest energy that is counted, as in the 2s bands of N, O and F, is left out, so its count can be short.", "Energies are from the valence-band top, and states are counted down to −12 eV. A shell may have gaps between its marks, so its centre is a mean and needn't be a level. Weight in a distant band can pull a mark far out, and the centre too.", "The shares of the highest filled and the lowest empty state are means over any states that are degenerate with them. Those within 0.3 eV can differ, since a flatter band nearby can outweigh that state.", "The rest of the states lies in shells that aren't named, such as most elements' outer s, or in no orbital, as between the atoms. Most metals' empty p shells aren't projected on, so their neighbours' counts and shares take in part of that weight.", "The remaining notes are on the crystal's structure and ground state.", "r²SCAN can choose the wrong magnetic order, or give one to a crystal that really has none."], "caution": "The crystal's structure or ground state is in some doubt; see the notes after the results.", "structure": {"cell": {"a": 4.451, "c": 10.885}, "sites": [["Ag", "4a", 0, 0, 0], ["Pd", "4b", 0, 0, 0.5], ["O", "8f", 0.2721, 0.25, 0.125]], "relaxed_in": "r²SCAN", "starting_structure": "a calculated one from the Alexandria database"}, "values": {"filled_shells": {"Ag 4d": {"electrons_per_atom": 9.4, "centre_eV": -3.94, "lower_mark_eV": -6.3, "upper_mark_eV": -2.0}, "Pd 4d": {"electrons_per_atom": 8.5, "centre_eV": -2.54, "lower_mark_eV": -6.1, "upper_mark_eV": -0.9}, "O 2p": {"electrons_per_atom": 4.9, "centre_eV": -4.55, "lower_mark_eV": -6.7, "upper_mark_eV": -1.1}}, "shares_within_0.3_eV_of_the_valence_band_top_percent": {"O 2p": 47, "Ag 4d": 28, "Pd 4d": 20, "the rest": 5}, "shares_within_0.3_eV_of_the_conduction_band_bottom_percent": {"O 2p": 42, "Ag 4d": 33, "Pd 4d": 17, "the rest": 8}, "shares_of_the_highest_filled_state_percent": {"O 2p": 50, "Ag 4d": 29, "Pd 4d": 17, "the rest": 4}, "shares_of_the_lowest_empty_state_percent": {"O 2p": 34, "Ag 4d": 28, "Pd 4d": 26, "the rest": 12}}, "ground_state": {"method": "r²SCAN", "program": "our DFT code", "energy_above_hull_meV_per_atom": 68, "magnetic_order": "antiferromagnetic"}, "notes_on_the_results": {"notes": ["The remaining notes are on the crystal's structure and ground state.", "The crystal lies 68 meV per atom above another structure of this formula, one from the Materials Project in space group P2/m.", "In its magnetic order, a distortion strains the crystal by up to 0.5% and shifts atoms by up to 0.02 Å, which is averaged out in the structure that is given.", "Without a U, the gap in r²SCAN of a compound with moments on an open d shell can be several times too narrow."]}, "run_times": {"this_property": ["Our DFT code, r²SCAN single point with density of states (16 atoms, 9×9×9 k-mesh, 14×14×14 k-mesh for the density of states, spin-polarised): 8.2 min on 16 vCPUs (Intel Xeon)."]}}